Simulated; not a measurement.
{"formula": "Sr2Rh2Sn", "space_group": "C2/c", "property": "plasma frequency and Fermi velocity", "method": {"name": "r²SCAN", "program": "The DFT code and BoltzTraP2 26.3.1", "known_error": "In our tests on 28 metals, its plasma frequencies missed the measured ones by 13% in the median and were mostly too high, most of all in the magnets Fe and FeSn, at 1.7 and 2.6 times the measured."}, "notes": ["BoltzTraP2 interpolated the bands from 642 irreducible k-points. The sums over the Fermi surface are at 300 K, without spin–orbit coupling. The plasma frequency is Drude's, unscreened. All electrons are taken to have one mean free path λ, which isn't calculated. Correlations that make electrons heavier are left out."], "values": {"plasma_frequency_eV": 2.46, "rms_fermi_velocity_1e5_m_per_s": 3.48, "resistivity_times_mean_free_path_1e-16_ohm_m2": 30.7, "lowest_plasma_frequency_eV": 1.7, "highest_plasma_frequency_eV": 3.36, "resistivity_times_mean_free_path_along_best_axis_1e-16_ohm_m2": 16.8, "resistivity_times_mean_free_path_along_worst_axis_1e-16_ohm_m2": 63.0}, "structure": {"cell": {"a": 10.276, "b": 6.081, "c": 8.066, "beta": 103.13}, "sites": [["Sr", "8f", 0.146, 0.1366, 0.1439], ["Rh", "8f", 0.1394, 0.3532, 0.5061], ["Sn", "4e", 0, 0.6038, 0.25]], "relaxed_in": "r²SCAN", "starting_structure": "a calculated one from the Alexandria database"}, "ground_state": {"method": "r²SCAN", "program": "dft", "energy_above_hull_meV_per_atom": 0, "magnetic_order": "none"}, "notes_on_the_results": {"notes": ["The plasma frequency is 3.36 eV at 3° from [10−1], 1.99 along b and 1.70 at 17° from [101], with a root mean square of 2.46. On their own k-mesh, these sums have 0.47 states per eV and atom at the Fermi level.", "The resistivity times λ is 16.8 × 10⁻¹⁶ Ω m² at 2° from [10−1], 45.2 along b and 63.0 at 16° from [101], with a harmonic mean of 30.7."]}, "run_times": {"this_property": ["r²SCAN single point with band energies, 5 runs (10 atoms, 192 k-points): from 12 s (bands at 88 k-points) to 35 s (bands at 642 k-points) on 16 vCPUs (AMD EPYC), summing to 1.9 min.", "BoltzTraP2, band interpolation and Boltzmann transport, 3 runs (10 atoms, 5 bands): from 4 s (88 irreducible k-points) to 6 s (642 irreducible k-points) on 4 vCPUs (AMD EPYC), summing to 14 s.", "Together these used 32 vCPU-minutes."]}}